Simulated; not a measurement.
{"formula": "NiPd3Zn4", "space_group": "I4/mmm", "property": "plasma frequency and Fermi velocity", "method": {"name": "r²SCAN", "program": "The DFT code and BoltzTraP2 26.3.1", "known_error": "In our tests on 28 metals, its plasma frequencies missed the measured ones by 13% in the median and were mostly too high, most of all in the magnets Fe and FeSn, at 1.7 and 2.6 times the measured."}, "notes": ["BoltzTraP2 interpolated the bands from 444 irreducible k-points. The sums over the Fermi surface are at 300 K, without spin–orbit coupling. The plasma frequency is Drude's, unscreened. All electrons are taken to have one mean free path λ, which isn't calculated. Correlations that make electrons heavier are left out."], "values": {"plasma_frequency_eV": 6.63, "rms_fermi_velocity_1e5_m_per_s": 8.35, "resistivity_times_mean_free_path_1e-16_ohm_m2": 9.87, "lowest_plasma_frequency_eV": 5.41, "highest_plasma_frequency_eV": 7.16, "resistivity_times_mean_free_path_along_best_axis_1e-16_ohm_m2": 8.11, "resistivity_times_mean_free_path_along_worst_axis_1e-16_ohm_m2": 17.4}, "structure": {"cell": {"a": 4.315, "c": 11.497}, "sites": [["Ni", "2a", 0, 0, 0], ["Pd", "2b", 0, 0, 0.5], ["Pd", "4e", 0, 0, 0.2457], ["Zn", "8g", 0, 0.5, 0.1207]], "relaxed_in": "r²SCAN", "starting_structure": "a calculated one from the Alexandria database"}, "ground_state": {"method": "r²SCAN", "program": "dft", "energy_above_hull_meV_per_atom": 32, "magnetic_order": "none"}, "notes_on_the_results": {"notes": ["The plasma frequency is 7.16 eV in the ab plane and 5.41 along c, with a root mean square of 6.63. On their own k-mesh, these sums have 0.32 states per eV and atom at the Fermi level.", "The resistivity times λ is 8.11 × 10⁻¹⁶ Ω m² in the ab plane and 17.4 along c, with a harmonic mean of 9.87."]}, "run_times": {"this_property": ["r²SCAN single point with band energies, 2 runs (8 atoms, 400 k-points): 13 s (bands at 87 k-points) and 22 s (bands at 180 k-points) on 4 vCPUs (AMD EPYC).", "r²SCAN single point with band energies, 3 runs (8 atoms, 400 k-points): from 11 s (bands at 320 k-points) to 13 s (bands at 444 k-points) on 16 vCPUs (AMD EPYC), summing to 35 s.", "BoltzTraP2, band interpolation and Boltzmann transport, 3 runs (8 atoms, 6 bands): from 10 s (87 irreducible k-points) to 15 s (444 irreducible k-points) on 4 vCPUs (AMD EPYC), summing to 35 s.", "Together these used 14 vCPU-minutes."]}}